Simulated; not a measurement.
{"formula": "ScMoO4Cl", "space_group": "P4/nmm", "property": "refractive index and optical absorption", "method": {"name": "r²SCAN by independent particles, moved to HSE06's gap, without excitons, local fields, phonons or spin–orbit coupling", "program": "dft", "known_error": "In our tests on 54 crystals with direct gaps over 1.2 eV, it missed the refractive index measured below the gap by 3% on average, while Abbe numbers were about a quarter too high, and absorption near the edge was often only half the measured."}, "notes": ["The onsets share the error of HSE06's gap. In our tests on 35 oxides of early transition metals to which it gave over 4 eV, HSE06's gap was always wider than the measured one, mostly an edge of absorption, by 1.0 eV on average.", "The remaining notes are on the crystal's structure and ground state.", "In a wide-gap oxide of Ti, V, Nb, Ta, Mo or W, the gap in r²SCAN is typically 0 to 15% below the measured edge of absorption, by our tests."], "structure": {"origin_choice": 2, "cell": {"a": 6.987, "c": 5.116}, "sites": [["Sc", "2c", 0.25, 0.25, 0.2382], ["Mo", "2a", 0.75, 0.25, 0], ["O", "8i", 0.25, 0.5445, 0.2], ["Cl", "2c", 0.25, 0.25, 0.7188]], "relaxed_in": "r²SCAN", "starting_structure": "a calculated one from the Open Quantum Materials Database"}, "values": {"refractive_index_at_long_wavelengths": 1.93, "electronic_permittivity": 3.72, "refractive_index_at_589_nm": 1.98, "refractive_index_at_589_nm_by_polarisation": {"across c": 1.98, "along c": 1.97}, "birefringence_at_long_wavelengths": 0.013, "birefringence_at_589_nm": 0.017, "abbe_number": 26, "onset_of_direct_absorption_at_1_per_μm_eV": 5.1, "onset_above_band_gap_eV": 0.71, "onset_of_direct_absorption_at_10_per_μm_eV": 5.21, "direct_absorption_at_589_nm_per_μm": 0, "efficiency_of_an_ideal_solar_cell_0.5_μm_thick_by_direct_absorption_percent": 0.0}, "ground_state": {"method": "r²SCAN", "program": "dft", "energy_above_hull_meV_per_atom": 0, "magnetic_order": "none"}, "notes_on_the_results": {"notes": ["Every transition is moved up by 0.99 eV, which makes the least direct gap 4.49 eV, as in HSE06. The band gap in HSE06 is 4.38 eV, and without phonons nothing is absorbed between the two.", "The transition across r²SCAN's least direct gap, at Z, is weak: its Kane energy 2|p|²/m is 0.10 eV, as a mean over polarisations (0.15 across c and 0.00 along c). That is summed over the 2 transitions within about 0.03 eV of the lowest. The first transition at that point whose mean Kane energy is 1 eV or more lies 0.91 eV higher.", "Direct absorption that is under 1 per μm, but can still matter in a thick piece, begins at the least direct gap of 4.49 eV.", "The polarisations' onsets lie close together: their spread, from where one reaches 1 per μm to where all do, is 0.02 eV.", "Up to 11 eV, the mean ε₂, smoothed by 0.1 eV, has peaks of 5.3 at 6.6 eV, 3.8 at 8.6 eV and 3.9 at 10.7 eV."]}, "run_times": {"this_property": ["HSE06 single point with band energies (14 atoms, 36 k-points, bands at 6 k-points): 12 s on 16 vCPUs (Intel Xeon).", "r²SCAN single point with independent-particle optics (14 atoms, 72 k-points, 36-point k-mesh for the optics, 126 bands, k·p interpolation between the k-points): 1.7 min on 4 vCPUs (Intel Xeon).", "r²SCAN single point with independent-particle optics (14 atoms, 72 k-points, 1 k-point for the optics, 48 empty bands): 24 s on 4 vCPUs (Intel Xeon).", "Together these used 12 vCPU-minutes."]}}